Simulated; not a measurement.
{"formula": "Mg6AgSn5", "space_group": "Cmmm", "property": "plasma frequency and Fermi velocity", "method": {"name": "r²SCAN", "program": "The DFT code and BoltzTraP2 26.3.1", "known_error": "In our tests on 28 metals, its plasma frequencies missed the measured ones by 13% in the median and were mostly too high, most of all in the magnets Fe and FeSn, at 1.7 and 2.6 times the measured."}, "notes": ["The sums over the Fermi surface are at 300 K, without spin–orbit coupling. The plasma frequency is Drude's, unscreened. All electrons are taken to have one mean free path λ, which isn't calculated. Correlations that make electrons heavier are left out.", "The remaining notes are on the crystal's structure and ground state.", "r²SCAN puts grey tin, the reference for Sn, about 0.1 eV per atom too far below white tin, the metal (against the real difference in Mehl et al., arXiv:2010.07168). So a metal's formation energy can be about 0.1 eV too high for each Sn atom, as our fit to measured intermetallics also finds, with a wide scatter. That changes its energy above the hull only where elemental Sn is a competing phase."], "caution": "Some of these results are doubtful; see the notes after them.", "values": {"plasma_frequency_eV": 5.94, "rms_fermi_velocity_1e5_m_per_s": 9.09, "resistivity_times_mean_free_path_1e-16_ohm_m2": 13.6, "lowest_plasma_frequency_eV": 5.62, "highest_plasma_frequency_eV": 6.13, "resistivity_times_mean_free_path_along_best_axis_1e-16_ohm_m2": 12.5, "resistivity_times_mean_free_path_along_worst_axis_1e-16_ohm_m2": 16.2}, "structure": {"cell": {"a": 5.295, "b": 16.117, "c": 6.422}, "sites": [["Mg", "4k", 0, 0, 0.249], ["Mg", "8n", 0, 0.3447, 0.2437], ["Ag", "2b", 0.5, 0, 0], ["Sn", "2c", 0.5, 0, 0.5], ["Sn", "4i", 0, 0.1672, 0], ["Sn", "4j", 0, 0.1805, 0.5]], "relaxed_in": "r²SCAN", "starting_structure": "a calculated one from the Alexandria database"}, "ground_state": {"method": "r²SCAN", "program": "dft", "energy_above_hull_meV_per_atom": 141, "magnetic_order": "none"}, "notes_on_the_results": {"notes": ["The plasma frequency is 6.13 eV along a, 6.07 along b and 5.62 along c, with a root mean square of 5.94. On their own k-mesh, these sums have 0.37 states per eV and atom at the Fermi level.", "The resistivity times λ is 12.5 × 10⁻¹⁶ Ω m² along a, 12.6 along b and 16.2 along c, with a harmonic mean of 13.6.", "These figures aren't quite converged: between the two densest k-meshes that were used, the lowest, the middle and the highest plasma frequency differ by 0.29, 0.04 and 0.02 eV, and their root mean square by 2%.", "A check of the slopes at some points suggests that the interpolation makes the plasma frequency about 6% too low."]}, "run_times": {"this_property": ["r²SCAN single point with band energies, 24 runs (12 atoms, 162 k-points): from 8 s (bands at 51 k-points) to 58 s (bands at 1,628 k-points) on 16 vCPUs (AMD EPYC), summing to 15 min.", "BoltzTraP2, band interpolation and Boltzmann transport, 5 runs (12 atoms, 9 bands): from 7 s (51 irreducible k-points) to 43 s (2,203 irreducible k-points) on 4 vCPUs (AMD EPYC), summing to 93 s.", "BoltzTraP2, band interpolation and Boltzmann transport, 2 runs (12 atoms, 9 bands): 2.5 min (6,398 irreducible k-points) and 12 min (13,024 irreducible k-points) on 32 vCPUs (Intel Xeon).", "Together these used 12 vCPU-hours."]}}